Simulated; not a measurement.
{"formula": "LuBiSe3", "space_group": "R3m", "property": "relaxed structure and formation energy", "method": {"name": "r²SCAN+rVV10", "program": "dft", "known_error": "On layered crystals in our tests, it missed measured formation enthalpies by 0.08 eV per atom and volumes by 1.9% on average. Its competing phases and elements may have used any of our builds. Put on one zero, their energies agreed within 0.13 meV per atom in nine of ten, but about one magnetic run in fifty ended in another state."}, "notes": ["A learned potential took the relaxation's first steps, and DFT finished it. No distortion of lower symmetry was looked for, except any that an order of spins or orbitals brings, so the crystal may be unstable against one.", "The values with spin–orbit coupling rest on a further run, with no atom moved. All the others leave it out. In our tests on four compounds of Pb, formation energies lay 0.12 eV per atom below measured enthalpies on average without the coupling, and 0.03 below with it.", "The hull is built from a list of measured and predicted phases of these elements, in the same method. Most of those were relaxed by a learned potential and then loosely by DFT, which in a few left the potential's cell as it was.", "Without spin–orbit coupling, which lowers free atoms of Tl, Pb, Bi and Po, the cohesive energy is too high.", "A label such as Se1 counts that element's sites, in the structure's order.", "The formation energy is relative to hcp Lu (ferromagnetic in r²SCAN+rVV10, unlike the real metal; the moments lower that metal by about 25 meV per Lu atom), rhombohedral Bi and trigonal Se.", "Our list of phases has no other structure of this formula, so none was compared.", "Its two gaps alone don't show whether spin–orbit coupling has inverted the bands.", "Without spin–orbit coupling, the gap in r²SCAN+rVV10 of a compound of Pb, Bi or Po can be far wider than the real one, as it is in PbTe and Bi₂Te₃.", "With spin–orbit coupling a gap in r²SCAN+rVV10 is usually too narrow, unless the bands are inverted, so it needn't be nearer the real one than the gap without."], "values": {"formation_energy_eV_per_atom": -1.23, "energy_above_hull_meV_per_atom": 37, "cohesive_energy_eV_per_atom": 4.28, "band_gap_eV": 1.35, "gap_is_direct": true, "least_direct_gap_eV": 1.35, "density_g_per_cm3": 7.45, "volume_Å3_per_atom": 27.68, "magnetic_order": "none", "formation_energy_with_spin_orbit_eV_per_atom": -1.179, "band_gap_with_spin_orbit_eV": 0.52, "least_direct_gap_with_spin_orbit_eV": 0.52, "dimensions_of_bonding": 2, "is_polar": true, "nearest_neighbours_Å": {"Lu–Se": 2.72, "Bi–Se": 2.82}, "neighbours": {"Lu": "6 Se (3 at 2.72 and 3 at 2.92 Å) [LuSe₆ octahedron, angles 87 to 97°]", "Bi": "6 Se (3 at 2.82 and 3 at 3.13 Å)", "Se1": "3 Lu at 2.72 Å", "Se2": "3 Lu at 2.92 Å and 3 Bi at 3.13 Å", "Se3": "3 Bi at 2.82 Å"}, "lowest_mixture_of_other_formulas": [{"formula": "Bi2Se3", "space_group": "R-3m", "share_of_atoms": 0.5, "formation_energy_eV_per_atom": -0.439, "structure_is_from": "the Materials Project"}, {"formula": "Lu2Se3", "space_group": "Fddd", "share_of_atoms": 0.5, "formation_energy_eV_per_atom": -2.095, "structure_is_from": "the Materials Project"}], "energy_above_that_mixture_meV_per_atom": 37}, "structure": {"cell": {"a": 4.065, "c": 29.01}, "sites": [["Lu", "3a", 0, 0, 0], ["Bi", "3a", 0, 0, 0.2016], ["Se", "3a", 0, 0, 0.3805], ["Se", "3a", 0, 0, 0.6066], ["Se", "3a", 0, 0, 0.8146]], "relaxed_in": "r²SCAN+rVV10", "before_relaxation": {"source": "a guess, made by putting other elements into a structure that a learned potential had relaxed, and scaling its cell", "space_group": "R3m", "cell": {"a": 4.154, "c": 29.759}, "sites": [["Lu", "3a", 0, 0, 0], ["Bi", "3a", 0, 0, 0.2054], ["Se", "3a", 0, 0, 0.379], ["Se", "3a", 0, 0, 0.6063], ["Se", "3a", 0, 0, 0.8208]]}}, "notes_on_the_results": {"notes": ["Through its 6 Se, Lu shares edges with 6 Lu and 3 Bi, and corners with 3 Bi. Through its 6 Se, Bi shares edges with 3 Lu and 6 Bi, and corners with 3 Lu.", "The strongest bonds, judged by their lengths, form layers, and the shortest contact between those is Se–Se at 3.75 Å.", "No moments survive from a start with parallel spins.", "The band gap is direct, at the zone-boundary point k = (0, 0, 1.5). Here k is in the reciprocal axes of the conventional cell."]}, "run_times": {"relaxation_and_ground_state": ["The learned potential PET-MAD, first guess at the structure, which DFT may not use (5 atoms): 15 s on 4 vCPUs (Intel Xeon).", "r²SCAN+rVV10 single point, 2 runs (5 atoms): 6 s (49 k-points) and 8 s (100 k-points, spin-polarised) on 4 vCPUs (Intel Xeon).", "r²SCAN+rVV10 relaxation (5 atoms, 100 k-points, 7 steps): 14 s on 4 vCPUs (Intel Xeon).", "r²SCAN+rVV10 relaxation (5 atoms, 338 k-points, 6 steps): 13 s on 16 vCPUs (Intel Xeon).", "r²SCAN+rVV10 single point with band energies, 3 runs (5 atoms, 100 k-points): from 11 s (bands at 22 k-points) to 13 s (bands at 59 k-points) on 4 vCPUs (Intel Xeon), summing to 36 s.", "r²SCAN+rVV10+SOC single point with band energies (5 atoms, 49 k-points, bands at 8 k-points): 17 s on 4 vCPUs (Intel Xeon).", "r²SCAN+rVV10+SOC single point with band energies (5 atoms, 49 k-points, with a search for the band edges over many further k-points): 8 s on 16 vCPUs (Intel Xeon).", "Together these used 12 vCPU-minutes."]}}